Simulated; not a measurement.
{"formula": "Hf5In3P", "space_group": "P6_3/mcm", "property": "electric field gradients and quadrupole couplings", "method": {"name": "r²SCAN", "program": "dft", "known_error": "In our tests on 74 crystals, 83 quadrupole couplings of various elements lay typically 10% from the measured ones, and within 25% four times in five, though small ones can be far off."}, "notes": ["The gradients are for atoms at rest. Vzz is the tensor's principal value of largest size. A coupling is the size of eQVzz/h, for the isotope's tabulated quadrupole moment Q (Stone, IAEA, INDC(NDS)-0833, 2021). A site's number counts its element's sites in the structure's order.", "Spin–orbit coupling is left out, which can move the gradients at and beside Hf and In. In our tests it moved some heavy elements' by next to nothing, and Bi's in Bi₂Se₃ by over half."], "caution": "Some of these results are doubtful; see the notes after them.", "structure": {"cell": {"a": 8.501, "c": 5.953}, "sites": [["Hf", "4d", "1/3", "2/3", 0], ["Hf", "6g", 0.2463, 0, 0.25], ["In", "6g", 0.6027, 0, 0.25], ["P", "2b", 0, 0, 0]], "relaxed_in": "r²SCAN", "starting_structure": "a guess, made by putting other elements into another crystal's structure, and relaxing or resizing it with learned potentials"}, "values": {"sites": {"Hf1": {"Vzz_1e21_V_per_m2": -17.4, "asymmetry": 0.0, "isotope": "177Hf", "quadrupole_coupling_size_MHz": 1419, "highest_NQR_line_MHz": 304}, "Hf2": {"Vzz_1e21_V_per_m2": 7.14, "asymmetry": 0.56, "isotope": "177Hf", "quadrupole_coupling_size_MHz": 582, "highest_NQR_line_MHz": 121}, "In": {"Vzz_1e21_V_per_m2": 8.66, "asymmetry": 0.64, "Vzz_axis": "along c", "isotope": "115In", "quadrupole_coupling_size_MHz": 162, "highest_NQR_line_MHz": 26.0}, "P": {"Vzz_1e21_V_per_m2": 0.99, "asymmetry": 0.0}}}, "ground_state": {"method": "r²SCAN", "program": "dft", "energy_above_hull_meV_per_atom": 0, "magnetic_order": "none"}, "notes_on_the_results": {"notes": ["By Löwdin's projections, In's p orbital along the axis of Vzz holds 0.80 electrons, and the two across it 0.90 each on average. These counts move charge from anions to cations, so they compare only between sites with like neighbours, and to about 0.03 electron. In our tests an imbalance of under 0.2 electron followed the gradient poorly.", "At Hf1, Hf2 and P, a coarser mesh of k-points may change the gradient by up to a quarter, or by 0.04 × 10²¹ V/m² where it is small."]}, "run_times": {"this_property": ["r²SCAN single point with electric field gradients, 2 runs (18 atoms): 16 s (324 k-points) and 23 s (704 k-points) on 16 vCPUs (AMD EPYC).", "r²SCAN single point (18 atoms, 324 k-points): 21 s on 16 vCPUs (AMD EPYC).", "Together these used 16 vCPU-minutes."]}}